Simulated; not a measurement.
{"formula": "CaPt5Si2", "space_group": "Immm", "property": "optical response and colour of a metal", "method": {"name": "r²SCAN", "program": "dft", "known_error": "In our tests on 21 metals, its reflectance near 633 nm missed the measured one by 4 percentage points in the median, but by 19 to 28 in copper, TiN and AuAl₂, and in an earlier test by 38 in VN."}, "notes": ["The spectrum is that of independent particles, without local fields or spin–orbit coupling. The free electrons' damping isn't calculated, but taken as 0.1 eV. The transitions between bands are smeared by 0.1 eV, and their lifetimes, which would smooth peaks and dips, are left out.", "A reflectance is a flat surface's at normal incidence, and the colour is that of its mirror reflection in daylight. They and ε are means over polarisations. The film is free-standing and has that mean ε, and the sunlight is AM1.5G. The sphere is far smaller than the wavelength, and a value for a range is a mean over photon energy.", "The lowest plasmon is taken as the first energy at which ε₁ rises through zero with an ε₂ under 2, or under 5 if that zero is sharp. The strongest peak of energy loss can lie far higher. Over 8 eV ε₁ often grazes zero, so the plasmon can be many eV wide, and another zero could have counted. Its energy hasn't been tested against measurement."], "values": {"unscreened_plasma_energy_of_free_electrons_eV": 4.25, "least_unscreened_plasma_energy_over_polarisations_eV": 3.29, "polarisation_of_plasmon_and_onset": "along b", "lowest_plasmon_eV": 17.27, "interband_onset_eV": null, "reflectance_percent": {"450 nm": 53, "550 nm": 52, "633 nm": 55, "650 nm": 55}, "permittivity_at_633_nm": {"ε1": -1.6, "ε2": 19}, "interband_ε2": {"0.5 eV": 30, "0.75 eV": 41, "1 eV": 36, "1.25 eV": 31, "1.5 eV": 26, "2 eV": 19, "3 eV": 12, "5 eV": 6.2}, "plasmonic_quality_−ε1/ε2_at_633_nm": 0.08, "colour_CIELAB": {"L*": 78, "a*": 3, "b*": 0, "C*": 3}, "sunlight_absorbed_by_an_opaque_piece_percent": 42, "daylight_through_a_10_nm_film_percent": 25, "width_of_hyperbolic_range_eV": 0.0, "absorption_of_a_small_sphere_in_water_um2_per_um3": {"400 to 700 nm": 17, "700 to 1350 nm": 4.9}, "mean_interband_ε2_from_800_to_2500_nm": 34}, "structure": {"cell": {"a": 3.879, "b": 6.987, "c": 9.778}, "sites": [["Ca", "2a", 0, 0, 0], ["Pt", "2d", 0.5, 0, 0.5], ["Pt", "8l", 0, 0.2004, 0.3501], ["Si", "4j", 0.5, 0, 0.2554]], "relaxed_in": "r²SCAN", "starting_structure": "a calculated one from the Alexandria database"}, "ground_state": {"method": "r²SCAN", "program": "dft", "energy_above_hull_meV_per_atom": 48, "magnetic_order": "none"}, "notes_on_the_results": {"notes": ["The free electrons' plasma energy is 4.25 eV (3.3 along a, 5.6 along b and 3.4 along c). The plasmon is given for light polarised along b, where the crystal conducts best. That polarisation's ε₁ first rises through zero at 3.97 eV, but with an ε₂ of 6.6 that is too damped to count as a plasmon. The lowest zero that is sharp, or has little loss, is the plasmon at 17.27 eV.", "Up to 8 eV, the mean ε₂ of the transitions between bands has a local peak of 42 at 0.8 eV. For light polarised along b, the ε₂ of the transitions between bands is already over 1 at 0.3 eV, the lowest energy that is looked at, so no onset is given. A clear window, in which it stays under 1 just above the plasmon, is looked for only where the plasmon lies under 5 eV.", "At 633 nm, by axis, ε is 0.22 + 22i along a, −2.5 + 18i along b and −2.5 + 18i along c.", "The absorption of a small sphere of it in water has no strong, clear peak between 0.5 and 5 eV, but rises to 57 μm² per μm³ by 5 eV. The sphere's plasmon needs ε₁ near −3.5 and a small ε₂.", "From 0.52 eV to 1.98 eV, ε₁ is negative for one polarisation and positive for another, and that is the widest of several such stretches. But to count as hyperbolic it has to be larger in size than ε₂ in both, and no such range is 0.05 eV wide. Within that stretch it comes nearest at 0.72 eV, where ε is 14 + 35i along a, −27 + 51i along b and 10 + 51i along c."]}, "run_times": {"this_property": ["r²SCAN single point with independent-particle optics (8 atoms, 540 k-points, 70 empty bands, k·p interpolation between the k-points): 31 min on 4 vCPUs (AMD EPYC)."]}}